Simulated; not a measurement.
{"formula": "InAlF4", "space_group": "I4/mcm", "property": "refractive index and optical absorption", "method": {"name": "r²SCAN by independent particles, moved to HSE06's gap, without excitons, local fields, phonons or spin–orbit coupling", "program": "dft", "known_error": "In our tests on 54 crystals with direct gaps over 1.2 eV, it missed the refractive index measured below the gap by 3% on average, while Abbe numbers were about a quarter too high, and absorption near the edge was often only half the measured."}, "notes": ["The onsets share the error of HSE06's gap. In our tests on 31 oxides and halides of Zn, Cd, Ga, In, Ge, Sn or Sb, HSE06's gap was nearly always narrower than the measured one, by 0.55 eV on average.", "Coordinates of k are in the reciprocal axes of the conventional cell.", "The remaining notes are on the crystal's structure and ground state.", "The gap of a halide in r²SCAN is typically 25 to 35% too narrow, by our tests."], "caution": "The crystal's structure or ground state is in some doubt; see the notes after the results.", "values": {"refractive_index_at_long_wavelengths": 1.79, "electronic_permittivity": 3.2, "refractive_index_at_589_nm": 1.86, "refractive_index_at_589_nm_by_polarisation": {"across c": 1.92, "along c": 1.73}, "birefringence_at_long_wavelengths": 0.138, "birefringence_at_589_nm": 0.183, "abbe_number": 15, "onset_of_direct_absorption_at_1_per_μm_eV": 4.05, "onset_above_band_gap_eV": 0.32, "onset_of_direct_absorption_at_10_per_μm_eV": 4.1, "direct_absorption_at_589_nm_per_μm": 0, "efficiency_of_an_ideal_solar_cell_0.5_μm_thick_by_direct_absorption_percent": 0.0}, "structure": {"cell": {"a": 5.072, "c": 12.762}, "sites": [["In", "4b", 0, 0.5, 0.25], ["Al", "4c", 0, 0, 0], ["F", "8f", 0, 0, 0.1392], ["F", "8h", 0.2031, 0.7031, 0]], "relaxed_in": "r²SCAN", "starting_structure": "a guess, made by putting other elements into another crystal's structure, and relaxing or resizing it with learned potentials"}, "ground_state": {"method": "r²SCAN", "program": "dft", "energy_above_hull_meV_per_atom": 39, "magnetic_order": "none"}, "notes_on_the_results": {"notes": ["Every transition is moved up by 0.61 eV, which makes the least direct gap 4.05 eV, as in HSE06. The band gap in HSE06 is 3.73 eV, and without phonons nothing is absorbed between the two.", "The transition across r²SCAN's least direct gap, at the zone-boundary point k = (0.5, 0.5, 0), is allowed: its Kane energy 2|p|²/m is 3.79 eV, as a mean over polarisations (5.7 across c and 0.00 along c). That is summed over the 2 transitions within about 0.03 eV of the lowest.", "Some polarisation reaches 1 per μm at 4.05 eV, and at 5.67 eV all of them do, a spread of 1.62 eV. By axis, it is first reached at 4.05 eV across c and 5.67 eV along c.", "Up to 11 eV, the mean ε₂, smoothed by 0.1 eV, has peaks of 4.4 at 5.1 eV, 7.8 at 6.6 eV and 1.5 at 8.5 eV.", "The remaining notes are on the crystal's structure and ground state.", "Another structure of this formula, one built by analogy with a form of TlAlF₄, in space group Imma, lies 17 meV per atom below the crystal."]}, "run_times": {"this_property": ["HSE06 single point with band energies (12 atoms, 32 k-points, bands at 1 k-point): 8 s on 16 vCPUs (AMD EPYC).", "r²SCAN single point with independent-particle optics (12 atoms, 147 k-points, 80 bands, k·p interpolation between the k-points): 39 s on 4 vCPUs (AMD EPYC).", "r²SCAN single point with independent-particle optics (12 atoms, 147 k-points, 1 k-point for the optics, 20 empty bands): 7 s on 4 vCPUs (AMD EPYC).", "Together these used 5.2 vCPU-minutes."]}}